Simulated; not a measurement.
{"formula": "WCoNiRu", "space_group": "Pmmm", "property": "magnetic ground state among collinear orders", "method": {"name": "r²SCAN", "program": "dft", "known_error": "On metals of V to Ni other than oxides and halides in our tests, it told rightly whether a magnet has a net moment or is an antiferromagnet in 82 of 96, made strong magnets' net moments 14% too large on average, and gave moments to 13 of 22 that have no magnetic order. Its competing phases and elements may have used any of our builds. Put on one zero, their energies agreed within 0.13 meV per atom in nine of ten, but about one magnetic run in fifty ended in another state."}, "notes": ["The moments are spins alone, and a site's is that within a sphere whose radius is about 0.4 of its atom's shortest bond.", "The values with spin–orbit coupling rest on a further run, with no atom moved and the spins started along c. All the others leave it out.", "r²SCAN puts the magnetic metals Cr, Fe and Co too low in energy beside many of their compounds, so one that has been made can seem unstable, most of all where that element is among its competing phases.", "Plain r²SCAN's moments in the antiferromagnetic metals that we tested were about right where the measured ones are large, but 1 to 2 μB too high where those are about 2 μB or less. Plain r²SCAN also gives moments, small or large, to many metals that have no magnetic order."], "caution": "Some of these results are doubtful; see the notes after them.", "structure": {"cell": {"a": 3.649, "b": 3.682, "c": 3.733}, "sites": [["W", "1a", 0, 0, 0], ["Co", "1d", 0.5, 0, 0.5], ["Ni", "1g", 0, 0.5, 0.5], ["Ru", "1f", 0.5, 0.5, 0]], "relaxed_in": "r²SCAN", "starting_structure": "a calculated one from the Alexandria database"}, "values": {"magnetic_order": "antiferromagnetic", "kind_of_order_is_decided_in_this_method": true, "net_moment_μB_per_formula_unit": 0.0, "site_moments_μB": {"Co": [1.49, -1.49]}, "with_spin_orbit": {"sizes_of_spin_moments_μB": {"Co": 1.49}}, "without_it_on_the_same_k_points": {"sizes_of_spin_moments_μB": {"Co": 1.49}}, "list_of_orders": [{"order": "the ground state's order (spins opposed in none of the Co–Co pairs at 3.64 Å, all at 3.68 Å and none at 3.73 Å)", "energy_meV_per_magnetic_atom": -35}, {"order": "spins opposed in all of the Co–Co pairs at 3.64 Å, all at 3.68 Å and all at 3.73 Å", "energy_meV_per_magnetic_atom": -25}, {"order": "spins opposed in all of the Co–Co pairs at 3.64 Å, all at 3.68 Å and none at 3.73 Å", "energy_meV_per_magnetic_atom": -22}, {"order": "parallel spins", "energy_meV_per_magnetic_atom": 0}]}, "ground_state": {"method": "r²SCAN", "program": "dft", "energy_above_hull_meV_per_atom": 61}, "notes_on_the_results": {"notes": ["By their coarse meshes of k-points, the list's energies can be several meV off.", "Spins are parallel out to 3.65 Å, and opposed in all of the Co–Co pairs at 3.68 Å and in none at 3.73 Å. The spins form alternating (010) layers, 3.7 Å apart.", "This is the lowest state found from nine collinear starts. The list's distances and energies, per Co, are from rougher runs with fewer k-points, on the structure relaxed from parallel spins. With the two compared states relaxed and with the full k-points, this state lies 32 meV per Co below parallel spins. The list leaves out further states, from +3.9 up."]}}